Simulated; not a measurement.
{"formula": "Cs2NpV3F12", "space_group": "C2/m", "property": "orbital make-up of the electronic states", "method": {"name": "r²SCAN+U (U = 1 eV on Np and 1 eV on V), with Löwdin's projections of the states", "program": "dft", "known_error": "We haven't tested it with a U on an f shell, and without a U another choice of orbitals often changes a share by 10 to 60% of itself, and typically moves a centre by 0.1 eV, or by 0.3 for an early metal's d and 0.7 for a metal's p."}, "notes": ["The DFT code projects the states on free atoms' orbitals, made orthogonal by Löwdin's method, and our own script averages over energy, so counts and shares are approximate.", "A shell's centre is the mean energy of the middle 80% of its filled states, over all its element's atoms, and its marks are the means around their 10% and 90% points. Its count includes its share of the bonds, so a formally empty shell has one too.", "What a shell has below the lowest energy that is counted, as in the 2s bands of N, O and F, is left out, so its count can be short.", "Energies are from the Fermi level, and states are counted down to −12 eV, or −17 for Cs 5p. A shell may have gaps between its marks, so its centre is a mean and needn't be a level. Weight in a distant band can pull a mark far out, and the centre too.", "The U lowers the filled states of the shell that it acts on and raises the empty ones, so these figures depend on its size.", "In reality the 5f states of Np are much changed by spin–orbit coupling and by correlation, which are left out, so their figures are only a rough guide.", "Densities of states are of both spins, and are converged to about 5%, except beside narrow peaks and in dips. Those at the Fermi level are averaged over about 0.1 eV, so beside a steep edge they take in its tail.", "The empty d shell of Cs isn't projected on, though those of Ca, Sr and Ba are. So the other atoms' figures take in part of that weight, and can read up to about a fifth higher than they would beside one of those three.", "The rest of the states lies in shells that aren't named, such as most elements' outer s, or in no orbital, as between the atoms. Most metals' empty p shells aren't projected on, so their neighbours' counts and shares take in part of that weight.", "The d shell of Np is wide enough to take in part of the neighbours' states, so its weight in the filled states and at the Fermi level can be too high.", "These states are calculated without spin–orbit coupling, which would split Cs 5p.", "The remaining notes are on the crystal's structure and ground state.", "The ground state's moments on neptunium are the spins alone, without the orbital moments that spin–orbit coupling brings. The real moments on neptunium, and their order, may be quite different, or they may vanish.", "r²SCAN+U can choose the wrong magnetic order, or give one to a crystal that really has none.", "With a U, an order of the d orbitals can distort a crystal far more than it really does."], "caution": "The crystal's structure or ground state is in some doubt; see the notes after the results.", "values": {"filled_shells": {"Cs 5p": {"electrons_per_atom": 6.0, "centre_eV": -9.37, "lower_mark_eV": -9.5, "upper_mark_eV": -8.4}, "Np 6d": {"electrons_per_atom": 0.9, "centre_eV": -7.12, "lower_mark_eV": -8.3, "upper_mark_eV": -5.9}, "Np 5f": {"electrons_per_atom": 4.2, "centre_eV": -1.04, "lower_mark_eV": -2.9, "upper_mark_eV": -0.8}, "V 3d": {"electrons_per_atom": 3.2, "centre_eV": -1.9, "lower_mark_eV": -7.2, "upper_mark_eV": -0.2}, "F 2p": {"electrons_per_atom": 5.6, "centre_eV": -6.43, "lower_mark_eV": -7.7, "upper_mark_eV": -5.5}}, "states_at_the_fermi_level_per_eV_per_atom": 0.41, "mean_states_per_eV_per_atom_in_ranges_from_the_fermi_level": {"−1.5 to 0 eV": 0.44, "−0.3 to 0 eV": 0.21, "0 to 0.3 eV": 0.19, "0 to 1.5 eV": 0.037}, "shares_at_the_fermi_level_percent": {"V 3d": 87, "F 2p": 11, "Np 5f": 1, "the rest": 1}, "states_at_the_fermi_level_per_eV_per_atom_of_its_element": {"Np 6d": 0.03, "Np 5f": 0.044, "V 3d": 2.14, "F 2p": 0.067}}, "structure": {"cell": {"a": 12.858, "b": 7.419, "c": 7.762, "beta": 125.28}, "sites": [["Cs", "4i", 0.3968, 0, 0.6384], ["Np", "2a", 0, 0, 0], ["V", "2c", 0, 0, 0.5], ["V", "4e", 0.25, 0.25, 0], ["F", "4i", 0.0969, 0, 0.3607], ["F", "4i", 0.2334, 0, 0.0917], ["F", "8j", 0.1059, 0.28, 0.0275], ["F", "8j", 0.1198, 0.1965, 0.6937]], "relaxed_in": "r²SCAN+U (U = 1 eV on Np and 1 eV on V)", "starting_structure": "a calculated one from the Alexandria database"}, "ground_state": {"method": "r²SCAN+U", "program": "dft", "energy_above_hull_meV_per_atom": 47, "magnetic_order": "ferromagnetic", "kind_of_order_is_decided_in_this_method": false}, "notes_on_the_results": {"notes": ["Within 1.5 eV of the Fermi level the density of states, per eV and atom and averaged over about 0.1 eV, is highest (1.07) at −1.00 eV. It stays above half of that from −1.18 to −0.63 eV. Within 1.5 eV of the Fermi level it is lowest (0.000) at +1.10 eV.", "The remaining notes are on the crystal's structure and ground state.", "The crystal's relaxation moved far from the starting structure.", "The crystal's relaxation began in space group R-3m with 18 atoms in the primitive cell, and didn't keep that symmetry.", "The magnetic order is undecided, since the lowest states are too close to rank with confidence.", "The electrons with a U may settle in several states, and this is the lowest that a search found in this cell.", "The ground state's Fermi level lies about 0.1 eV below a gap of about 1.9 eV, with 1 hole between them for every 18 atoms.", "The crystal comes out as a metal with its U, which suits insulators: a U favours moments, and an order of charges or orbitals that would open a gap can be missed."]}, "run_times": {"this_property": ["r²SCAN+U single point with density of states (18 atoms, 6×6×6 k-mesh, 11×11×11 k-mesh for the density of states, spin-polarised): 4.2 min on 16 vCPUs (Intel Xeon)."]}}